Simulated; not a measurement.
{"series": "Permittivity and gap: rutile TiO₂ with n times 2 Dy for Ti and 1 O vacancy, in the lowest arrangement found, stress-free", "what_changes": "the share", "about": "These values are gathered from the members' own records, and the series may have further members that aren't given here. A pair of members is compared in the methods that have both. The methods disagree on it if two put it in opposite orders, each by more than any stated margin, and it's otherwise too close to tell if one is within that margin. Signs are counted likewise. A percentage is null where the mean size is within the margin. Agreement between methods doesn't show that they're right.", "quantities": [{"quantity": "1000 over the mean static permittivity", "methods_and_checks": [{"for": ["n = 0"], "about": "DFT in VASP at 0 K, in small ordered cells, from structures that the learned potential PET-MAD proposed. Each functional has its own relaxations. A ferroelectric cell's permittivity is that of one frozen domain. So a dopant or strain that makes it more polar can lower it here, and yet raise it at room temperature, by bringing the Curie point nearer. No such permittivity has a check against measurements. Of the checks against measurements that bear on such cells, r²SCAN+rVV10 passed 1 and missed 2, as the members' records say. Undoped rutile TiO₂ is much too soft here. Its permittivity in r²SCAN+rVV10 is about 270 along a and 440 along c, against a measured 90 and 167 at room temperature, and 115 and 251 at 4 K (Samara and Peercy). So it probably turns polar too readily with strain or dopants. In PBEsol even the stress-free crystal distorts, by its vibration at (½, ½, ¼), which the real one doesn't."}, {"for": ["n = 1 in 16 formula units, Ti₁₄Dy₂O₃₁", "n = 1 in 12 formula units, Ti₁₀Dy₂O₂₃", "n = 1 in 8 formula units, Ti₆Dy₂O₁₅"], "about": "DFT in VASP at 0 K, in small ordered cells, from structures that the learned potential PET-MAD proposed. Each functional has its own relaxations. A ferroelectric cell's permittivity is that of one frozen domain. So a dopant or strain that makes it more polar can lower it here, and yet raise it at room temperature, by bringing the Curie point nearer. No such permittivity has a check against measurements. Of the checks against measurements that bear on such cells, r²SCAN+rVV10 passed 1 and missed 3, as the members' records say. It missed the check of changes with doping and alloying. A doped cell is one arrangement in one shape of cell, either of which can decide the sign of a change. Undoped rutile TiO₂ is much too soft here. Its permittivity in r²SCAN+rVV10 is about 270 along a and 440 along c, against a measured 90 and 167 at room temperature, and 115 and 251 at 4 K (Samara and Peercy). So it probably turns polar too readily with strain or dopants. In PBEsol even the stress-free crystal distorts, by its vibration at (½, ½, ¼), which the real one doesn't."}], "members": [{"member": "n = 0", "note": "Its own record lists a doubt.", "r²SCAN+rVV10": 3.1, "PBEsol": 2.1, "LDA": 4.1}, {"member": "n = 1 in 16 formula units, Ti₁₄Dy₂O₃₁", "note": "As the cell repeats, its added Dy atoms form endless rows of sites under 4.7 Å apart. By formal charges, its ions' shifts give a polarisation in µC/cm² of 11.8 in r²SCAN+rVV10, 13.1 in PBEsol and 10.1 in the LDA. Its own record lists a doubt.", "r²SCAN+rVV10": 11.9, "PBEsol": 11.7, "LDA": 10.4}, {"member": "n = 1 in 12 formula units, Ti₁₀Dy₂O₂₃", "note": "As the cell repeats, its added Dy atoms form endless sheets of sites under 4.7 Å apart. By formal charges, its ions' shifts give a polarisation in µC/cm² of 9.4 in r²SCAN+rVV10, 9.6 in PBEsol and 14.6 in the LDA. The rutile cell ends in another form in the LDA than in r²SCAN+rVV10 and PBEsol, so their values are for different structures, in which some distances differ by about 0.5 Å or more, even at one volume. Its own record lists a doubt.", "r²SCAN+rVV10": 21.6, "PBEsol": 22.1, "LDA": 13.4}, {"member": "n = 1 in 8 formula units, Ti₆Dy₂O₁₅", "note": "As the cell repeats, its added Dy atoms form endless sheets of sites under 4.7 Å apart. By formal charges, its ions' shifts give a polarisation in µC/cm² of 10 in r²SCAN+rVV10, 10 in PBEsol and 9.4 in the LDA. Its own record lists a doubt.", "r²SCAN+rVV10": 28.4, "PBEsol": 27.7, "LDA": 29.8}], "agreement": {"margin": 0.4, "all methods": {"on_each_member's_sign": {"agree": 4, "disagree": 0}, "on_each_pair's_order": {"agree": 6, "disagree": 0}}, "PBEsol against r²SCAN+rVV10": {"on_each_member's_sign": {"agree": 4, "disagree": 0}, "on_each_pair's_order": {"agree": 6, "disagree": 0}, "mean_difference": -0.35, "mean_absolute_difference_as_percent_of_the_mean_size": 3.7, "mean_absolute_difference_in_changes_between_members_as_percent_of_their_mean_size": 5.8}, "LDA against r²SCAN+rVV10": {"on_each_member's_sign": {"agree": 4, "disagree": 0}, "on_each_pair's_order": {"agree": 6, "disagree": 0}, "mean_difference": -1.82, "mean_absolute_difference_as_percent_of_the_mean_size": 18.6, "mean_absolute_difference_in_changes_between_members_as_percent_of_their_mean_size": 36.6}}}, {"quantity": "the permittivity between fields of ±1 MV/cm along the most polarisable axis", "methods_and_checks": [{"for": ["n = 0"], "about": "DFT in VASP at 0 K, in small ordered cells, from structures that the learned potential PET-MAD proposed. Each functional has its own relaxations. Of the checks against measurements that bear on such cells, r²SCAN+rVV10 passed none and missed 1, as the members' records say."}, {"for": ["n = 1 in 16 formula units, Ti₁₄Dy₂O₃₁", "n = 1 in 12 formula units, Ti₁₀Dy₂O₂₃", "n = 1 in 8 formula units, Ti₆Dy₂O₁₅"], "about": "DFT in VASP at 0 K, in small ordered cells, from structures that the learned potential PET-MAD proposed. Each functional has its own relaxations. Of the checks against measurements that bear on such cells, r²SCAN+rVV10 passed none and missed 1, as the members' records say. A doped cell is one arrangement in one shape of cell, either of which can decide the sign of a change."}], "members": [{"member": "n = 0", "note": "Its own record lists a doubt.", "r²SCAN+rVV10": 304.0, "PBEsol": 415.0, "LDA": 272.0}, {"member": "n = 1 in 16 formula units, Ti₁₄Dy₂O₃₁", "note": "As the cell repeats, its added Dy atoms form endless rows of sites under 4.7 Å apart. The field switches it in the LDA. Its own record lists a doubt.", "r²SCAN+rVV10": 194.0, "PBEsol": 207.0, "LDA": 189.0}, {"member": "n = 1 in 12 formula units, Ti₁₀Dy₂O₂₃", "note": "As the cell repeats, its added Dy atoms form endless sheets of sites under 4.7 Å apart. The rutile cell ends in another form in the LDA than in r²SCAN+rVV10 and PBEsol, so their values are for different structures, in which some distances differ by about 0.5 Å or more, even at one volume. Its own record lists a doubt.", "r²SCAN+rVV10": 59.0, "PBEsol": 58.7, "LDA": 124.0}, {"member": "n = 1 in 8 formula units, Ti₆Dy₂O₁₅", "note": "As the cell repeats, its added Dy atoms form endless sheets of sites under 4.7 Å apart. Its own record lists a doubt.", "r²SCAN+rVV10": 45.2, "PBEsol": 46.5, "LDA": 40.3}], "agreement": {"margin": 8.2, "all methods": {"on_each_member's_sign": {"agree": 4, "disagree": 0}, "on_each_pair's_order": {"agree": 6, "disagree": 0}}, "PBEsol against r²SCAN+rVV10": {"on_each_member's_sign": {"agree": 4, "disagree": 0}, "on_each_pair's_order": {"agree": 6, "disagree": 0}, "mean_difference": 31.2, "mean_absolute_difference_as_percent_of_the_mean_size": 20.9, "mean_absolute_difference_in_changes_between_members_as_percent_of_their_mean_size": 37.9}, "LDA against r²SCAN+rVV10": {"on_each_member's_sign": {"agree": 4, "disagree": 0}, "on_each_pair's_order": {"agree": 6, "disagree": 0}, "mean_difference": 5.77, "mean_absolute_difference_as_percent_of_the_mean_size": 17.8, "mean_absolute_difference_in_changes_between_members_as_percent_of_their_mean_size": 31.9}}}, {"quantity": "the gap, in eV", "methods_and_checks": [{"for": ["n = 0"], "about": "DFT in VASP at 0 K, in small ordered cells, from structures that the learned potential PET-MAD proposed. Each functional has its own relaxations, but for the hybrids and any G₀W₀, which are on the r²SCAN+rVV10 structures. Of the checks against measurements that bear on such cells, HSE06 passed 1 and missed none, as the members' records say."}, {"for": ["n = 1 in 16 formula units, Ti₁₄Dy₂O₃₁", "n = 1 in 12 formula units, Ti₁₀Dy₂O₂₃", "n = 1 in 8 formula units, Ti₆Dy₂O₁₅"], "about": "DFT in VASP at 0 K, in small ordered cells, from structures that the learned potential PET-MAD proposed. Each functional has its own relaxations, but for the hybrids and any G₀W₀, which are on the r²SCAN+rVV10 structures. Of the checks against measurements that bear on such cells, HSE06 passed 1 and missed none, as the members' records say. A doped cell is one arrangement in one shape of cell, either of which can decide the sign of a change."}], "members": [{"member": "n = 0", "note": "Its own record lists a doubt.", "r²SCAN+rVV10": 2.21, "PBEsol": 1.87, "LDA": 1.84, "HSE06": 3.4, "dielectric-dependent hybrid": 3.0, "G₀W₀": 3.56}, {"member": "n = 1 in 16 formula units, Ti₁₄Dy₂O₃₁", "note": "As the cell repeats, its added Dy atoms form endless rows of sites under 4.7 Å apart. Its own record lists a doubt.", "r²SCAN+rVV10": 2.52, "PBEsol": 2.16, "LDA": 2.12, "HSE06": 3.72, "dielectric-dependent hybrid": 3.55}, {"member": "n = 1 in 12 formula units, Ti₁₀Dy₂O₂₃", "note": "As the cell repeats, its added Dy atoms form endless sheets of sites under 4.7 Å apart. The rutile cell ends in another form in the LDA than in r²SCAN+rVV10 and PBEsol, so their values are for different structures, in which some distances differ by about 0.5 Å or more, even at one volume. Its own record lists a doubt.", "r²SCAN+rVV10": 2.44, "PBEsol": 2.07, "LDA": 1.99, "HSE06": 3.69, "dielectric-dependent hybrid": 3.61}, {"member": "n = 1 in 8 formula units, Ti₆Dy₂O₁₅", "note": "As the cell repeats, its added Dy atoms form endless sheets of sites under 4.7 Å apart. Its own record lists a doubt.", "r²SCAN+rVV10": 2.97, "PBEsol": 2.58, "LDA": 2.55, "HSE06": 4.18, "dielectric-dependent hybrid": 4.26}], "agreement": {"margin": 0.02, "all methods": {"on_each_member's_sign": {"agree": 4, "disagree": 0}, "on_each_pair's_order": {"agree": 5, "disagree": 1}}, "PBEsol against r²SCAN+rVV10": {"on_each_member's_sign": {"agree": 4, "disagree": 0}, "on_each_pair's_order": {"agree": 6, "disagree": 0}, "mean_difference": -0.365, "mean_absolute_difference_as_percent_of_the_mean_size": 14.4, "mean_absolute_difference_in_changes_between_members_as_percent_of_their_mean_size": 6.8}, "LDA against r²SCAN+rVV10": {"on_each_member's_sign": {"agree": 4, "disagree": 0}, "on_each_pair's_order": {"agree": 6, "disagree": 0}, "mean_difference": -0.41, "mean_absolute_difference_as_percent_of_the_mean_size": 16.2, "mean_absolute_difference_in_changes_between_members_as_percent_of_their_mean_size": 11.0}, "HSE06 against r²SCAN+rVV10": {"on_each_member's_sign": {"agree": 4, "disagree": 0}, "on_each_pair's_order": {"agree": 6, "disagree": 0}, "mean_difference": 1.21, "mean_absolute_difference_as_percent_of_the_mean_size": 47.8, "mean_absolute_difference_in_changes_between_members_as_percent_of_their_mean_size": 8.1}, "dielectric-dependent hybrid against r²SCAN+rVV10": {"on_each_member's_sign": {"agree": 4, "disagree": 0}, "on_each_pair's_order": {"agree": 5, "disagree": 1}, "mean_difference": 1.07, "mean_absolute_difference_as_percent_of_the_mean_size": 42.2, "mean_absolute_difference_in_changes_between_members_as_percent_of_their_mean_size": 69.5}}}]}